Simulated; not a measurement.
{"material": "amorphous SiO₂/largely crystalline HfO₂ with an oxide layer of 75% Y and 25% Sr", "family": "dipole layers between amorphous silica and largely crystalline hafnia", "design": {"dopant": "Sr", "codopant": "Y", "share": 75}, "added_cations_1e14_per_cm2": {"Sr": 1.81, "Y": 5.44}, "method": "Learned potentials made this structure. NEP89 quenched the two films, and PET-MAD relaxed them, and then, with every mass set to 25 u, melted the middle of the stack at 5000 K, held it at 3200 K for 4.5 ps, cooled it to 1400 K in 9 ps and then to 100 K, and relaxed it. r²SCAN at 500 eV (PAW, Γ point, dipole correction) then relaxed it for up to 12 steps, towards 0.12 eV/Å. Atoms tagged 0 stayed where the potentials put them, and those tagged 2 moved as one body. The undoped stacks' and crystalline oxides' values were calculated beforehand in the DFT code, with the same PAW files. A threshold shift is the vacuum step of a blank, which is the same stack with a layer of HfO₂, less this stack's.", "check_against_measurements": "This method missed its check: for six elements, differences between mean shifts were 0.32 V off, where 0.25 was allowed and predicting no change gives 0.44. That supports a large change's direction, and not its size. The other quantities are unchecked. Measured with Sr alone, in other stacks: the most negative of five caps of unknown dose (Kirsch et al., Applied Physics Letters, 2008), whose shifts were 0.25 to 0.6 V in size (Sivasubramani et al., VLSI Symposium 2007). Measured with Y alone, in other stacks: −0.14 V for 0.1 nm of its oxide, and −0.22 V for 0.7 nm (Zheng et al., IEEE Transactions on Electron Devices, 2022).", "limits": "There is no silicon channel, gate metal or fixed charge, and the layer was put at the interface by hand. The potentials have no explicit long-range electrostatics. PET-MAD's energies favour large dipoles more than r²SCAN's do, so it probably exaggerates differences between layers. The slab's free faces can set its gap. The melt's height is fixed by an assumed volume for each oxide, which the added thickness mostly repeats.", "note": "This is one small glass. Its step scatters from glass to glass by 0.6 to 1.2 V, depending on the layer, so only the mean of many is a prediction. A state's shares are as the DFT code divides it among the atoms, and another division would give other shares.", "zero_of_the_shifts": "The blank only adds HfO₂ to HfO₂, which should shift nothing, yet its vacuum step lies 0.26 ± 0.05 V from that of the stack with no layer, for an unknown cause. So the zero of these shifts is unsure by about that much, and those from the blank were mostly more negative than the measured ones.", "threshold_shift_of_all_cells_V": {"mean": -0.587, "standard_error": 0.08, "cells": 128, "mean_from_the_stack_with_no_layer": -0.322}, "r2SCAN": {"vacuum_step_hafnia_less_silica_eV": -1.146, "slab_gap_eV": 4.414, "highest_filled_state_shares": {"O": 0.94, "Si": 0.0, "Hf": 0.04, "Y": 0.02, "Sr": 0.01}, "lowest_empty_state_shares": {"O": 0.4, "Si": 0.0, "Hf": 0.6, "Y": 0.0, "Sr": 0.0}, "threshold_shift_V": -0.219, "largest_force_left_eV_per_angstrom": 0.562, "dopants": {"Sr": {"effective_coordination_number": 4.61, "oxygen_bond_angstrom": 2.528, "share_of_its_oxygens_on_Si": 0.8, "share_of_its_oxygens_on_Hf": 0.5}, "Y": {"effective_coordination_number": 5.73, "oxygen_bond_angstrom": 2.269, "share_of_its_oxygens_on_Si": 0.37, "share_of_its_oxygens_on_Hf": 0.7}}, "Si_O_Si_bridges": 39, "oxygens_on_one_Si": 18, "O_O_bonds": 0}, "structure_from_the_learned_potentials": {"cell_angstrom": [10.5, 10.5, 29.0], "elements": "O O O O O Si Si O Si Si Si Si O O O O O O Si O O O Si O Si Si O Si Si O O O O O O Si O O O O Si O O O O Si Si Si O O O Si Si Si O O O O O O O Si O O O Si O O Si Si O O Hf O O O Hf Hf O O O O Hf O O Hf O O Hf O Hf O O O Hf O O O O O Hf Hf O O O O O O O Hf O O O O O O O Hf Hf Hf Hf O O O O O Hf O O Hf Hf O O Hf Hf O O Hf Hf O Hf Hf O O O Y Y O O O O Y O O O O O Y Sr Y O Sr Y", "tags": "0001110111010010110000111011001110100011000101001010110000100111100011111221121121211121112222111222211222222112111211222111222222121121121112211111111111111111111", "positions_angstrom": [[0.65, 7.372, 8.653], [7.923, 1.244, 8.881], [8.606, 9.774, 5.868], [1.931, 3.271, 10.274], [1.844, 9.539, 12.704], [7.919, 6.672, 10.024], [7.054, 9.508, 6.311], [6.622, 6.831, 11.02], [8.315, 2.775, 9.187], [6.444, 6.093, 12.473], [3.577, 5.791, 7.243], [3.171, 10.317, 13.35], [9.646, 9.429, 8.176], [1.666, 3.479, 5.316], [8.882, 7.955, 10.116], [0.365, 2.667, 7.414], [10.421, 6.402, 12.724], [0.841, 5.533, 10.357], [6.63, 6.561, 7.046], [2.725, 1.775, 6.938], [2.504, 6.864, 6.644], [7.392, 6.573, 8.491], [0.469, 2.712, 10.904], [0.741, 1.296, 11.692], [6.74, 2.693, 19.115], [6.426, 0.661, 8.619], [5.516, 0.433, 9.918], [10.225, 5.407, 11.534], [10.016, 9.482, 6.608], [9.395, 3.806, 5.544], [9.786, 2.702, 9.846], [8.811, 5.472, 10.694], [6.483, 2.076, 12.321], [0.58, 0.2, 6.425], [6.452, 4.056, 19.991], [1.262, 1.297, 7.428], [8.175, 3.65, 7.857], [7.003, 2.709, 5.617], [7.227, 3.403, 10.176], [3.262, 5.514, 11.275], [0.353, 3.848, 6.268], [1.536, 0.612, 8.856], [5.041, 6.431, 7.335], [4.632, 3.113, 10.566], [3.737, 4.37, 6.498], [3.42, 5.818, 12.85], [5.783, 1.675, 5.927], [3.136, 2.977, 5.932], [8.472, 0.79, 17.937], [4.432, 2.27, 5.2], [3.763, 0.683, 12.131], [7.929, 3.869, 6.27], [2.31, 4.944, 10.099], [0.466, 10.137, 11.978], [6.676, 9.743, 7.884], [6.801, 7.912, 6.141], [5.627, 1.62, 7.561], [6.175, 0.134, 5.485], [4.959, 6.479, 13.088], [0.434, 5.36, 6.884], [0.163, 8.031, 6.191], [10.216, 8.528, 9.378], [0.437, 9.348, 10.565], [6.292, 4.474, 12.339], [4.385, 9.315, 13.824], [0.928, 6.899, 7.097], [2.892, 5.455, 8.675], [7.207, 5.324, 6.159], [6.05, 3.228, 11.252], [3.766, 4.23, 15.191], [0.013, 3.805, 12.061], [7.179, 0.937, 14.653], [8.382, 10.269, 19.63], [1.41, 0.139, 21.788], [10.154, 8.244, 23.798], [8.218, 3.328, 18.626], [8.058, 6.066, 15.395], [3.157, 1.555, 22.271], [0.743, 3.663, 18.631], [1.22, 1.081, 17.798], [6.658, 0.186, 23.742], [5.104, 3.326, 15.069], [10.155, 6.804, 22.274], [8.004, 4.14, 14.952], [1.619, 8.931, 18.032], [8.21, 5.321, 19.57], [4.906, 7.918, 21.984], [10.061, 6.1, 19.95], [3.243, 7.688, 18.267], [2.661, 3.424, 16.036], [4.906, 9.392, 23.373], [8.417, 5.39, 21.788], [3.156, 0.186, 23.744], [8.403, 7.916, 21.986], [2.075, 10.176, 16.428], [1.621, 6.396, 18.025], [9.88, 9.035, 19.49], [6.652, 8.244, 23.801], [4.906, 2.67, 21.981], [6.658, 5.435, 23.743], [4.907, 4.141, 23.371], [1.459, 5.237, 19.594], [7.583, 6.545, 13.471], [10.159, 5.435, 23.748], [3.157, 5.437, 23.746], [3.157, 8.246, 23.798], [8.418, 0.138, 21.788], [1.409, 5.389, 21.789], [10.159, 0.184, 23.746], [9.982, 2.206, 18.039], [10.035, 1.252, 20.04], [8.407, 2.667, 21.986], [3.148, 6.576, 20.152], [6.503, 9.42, 19.157], [5.436, 2.33, 18.258], [1.406, 7.917, 21.987], [6.76, 6.631, 20.069], [4.818, 5.271, 19.772], [3.155, 6.806, 22.273], [6.654, 6.806, 22.274], [1.407, 9.391, 23.373], [9.916, 2.005, 16.052], [2.575, 8.308, 15.761], [3.261, 4.123, 19.462], [4.911, 0.143, 21.788], [10.158, 2.994, 23.795], [8.407, 9.39, 23.373], [6.655, 2.996, 23.797], [1.409, 2.667, 21.984], [1.409, 4.14, 23.373], [6.558, 7.789, 17.787], [3.159, 2.995, 23.797], [2.51, 0.629, 14.616], [4.764, 0.168, 19.336], [6.656, 1.557, 22.272], [6.399, 7.18, 15.75], [4.747, 8.506, 17.02], [8.41, 4.141, 23.372], [4.375, 7.629, 15.129], [6.803, 1.391, 20.123], [6.763, 2.783, 14.238], [10.158, 1.554, 22.271], [4.908, 5.391, 21.787], [3.205, 1.314, 20.102], [8.207, 8.75, 17.109], [3.456, 1.346, 10.082], [10.217, 7.784, 17.602], [4.015, 5.73, 15.682], [9.83, 9.804, 13.036], [0.204, 9.49, 15.864], [4.943, 6.383, 18.202], [8.775, 0.065, 15.862], [3.595, 9.12, 19.644], [9.882, 6.769, 15.57], [3.179, 4.381, 13.619], [2.635, 6.98, 13.584], [8.058, 6.145, 17.713], [3.011, 2.51, 18.04], [0.951, 2.786, 14.4], [1.365, 10.309, 19.667], [3.704, 0.417, 17.585], [6.24, 10.229, 12.342], [0.674, 7.9, 14.138]]}, "structure_after_r2SCAN": {"cell_angstrom": [10.5, 10.5, 29.0], "elements": "O O O O O Si Si O Si Si Si Si O O O O O O Si O O O Si O Si Si O Si Si O O O O O O Si O O O O Si O O O O Si Si Si O O O Si Si Si O O O O O O O Si O O O Si O O Si Si O O Hf O O O Hf Hf O O O O Hf O O Hf O O Hf O Hf O O O Hf O O O O O Hf Hf O O O O O O O Hf O O O O O O O Hf Hf Hf Hf O O O O O Hf O O Hf Hf O O Hf Hf O O Hf Hf O Hf Hf O O O Y Y O O O O Y O O O O O Y Sr Y O Sr Y", "tags": "0001110111010010110000111011001110100011000101001010110000100111100011111221121121211121112222111222211222222112111211222111222222121121121112211111111111111111111", "positions_angstrom": [[0.65, 7.372, 8.653], [7.923, 1.244, 8.881], [8.606, 9.774, 5.868], [1.865, 3.282, 10.269], [1.674, 9.604, 12.717], [7.868, 6.705, 10.025], [7.054, 9.508, 6.311], [6.525, 6.92, 10.936], [8.265, 2.787, 9.187], [6.259, 6.198, 12.38], [3.577, 5.791, 7.243], [3.0, 10.411, 13.297], [9.646, 9.429, 8.176], [1.666, 3.479, 5.316], [8.881, 7.948, 10.116], [0.365, 2.667, 7.414], [10.315, 6.394, 12.679], [0.726, 5.493, 10.292], [6.63, 6.561, 7.046], [2.725, 1.775, 6.938], [2.504, 6.864, 6.644], [7.392, 6.573, 8.491], [0.401, 2.734, 10.882], [0.599, 1.316, 11.669], [6.294, 2.981, 18.968], [6.426, 0.661, 8.619], [5.494, 0.452, 9.903], [10.127, 5.402, 11.49], [10.016, 9.482, 6.608], [9.395, 3.806, 5.544], [9.737, 2.738, 9.816], [8.698, 5.47, 10.691], [6.282, 2.167, 12.258], [0.58, 0.2, 6.425], [6.17, 4.218, 20.027], [1.262, 1.297, 7.428], [8.175, 3.65, 7.857], [7.003, 2.709, 5.617], [7.151, 3.411, 10.142], [3.126, 5.629, 11.207], [0.353, 3.848, 6.268], [1.536, 0.612, 8.856], [5.041, 6.431, 7.335], [4.534, 3.191, 10.414], [3.737, 4.37, 6.498], [3.257, 5.92, 12.78], [5.783, 1.675, 5.927], [3.136, 2.977, 5.932], [7.986, 0.975, 17.672], [4.432, 2.27, 5.2], [3.609, 0.733, 12.056], [7.929, 3.869, 6.27], [2.226, 4.955, 10.063], [0.335, 10.161, 11.912], [6.676, 9.743, 7.884], [6.801, 7.912, 6.141], [5.627, 1.62, 7.561], [6.175, 0.134, 5.485], [4.782, 6.609, 12.98], [0.434, 5.36, 6.884], [0.163, 8.031, 6.191], [10.205, 8.516, 9.368], [0.448, 9.352, 10.517], [6.104, 4.584, 12.226], [4.196, 9.405, 13.785], [0.928, 6.899, 7.097], [2.892, 5.455, 8.675], [7.207, 5.324, 6.159], [5.92, 3.316, 11.167], [3.552, 4.287, 15.061], [-0.086, 3.814, 12.035], [6.9, 0.955, 14.504], [7.944, 10.334, 19.29], [0.959, 0.258, 21.51], [9.704, 8.363, 23.52], [7.74, 3.487, 18.373], [7.745, 6.176, 15.33], [2.707, 1.675, 21.993], [0.015, 3.932, 18.396], [0.852, 1.244, 17.554], [6.208, 0.305, 23.465], [4.833, 3.301, 14.972], [9.705, 6.923, 21.996], [7.695, 4.248, 14.878], [1.225, 9.016, 17.853], [7.853, 5.417, 19.376], [4.455, 8.038, 21.706], [9.645, 6.368, 19.726], [2.827, 7.7, 18.103], [2.378, 3.574, 15.893], [4.456, 9.511, 23.095], [7.967, 5.51, 21.51], [2.706, 0.306, 23.466], [7.953, 8.036, 21.708], [1.747, 10.251, 16.285], [1.21, 6.462, 17.771], [9.53, 9.204, 19.383], [6.202, 8.364, 23.523], [4.456, 2.789, 21.703], [6.207, 5.554, 23.465], [4.456, 4.261, 23.094], [0.979, 5.344, 19.373], [7.37, 6.674, 13.396], [9.709, 5.554, 23.47], [2.706, 5.556, 23.468], [2.707, 8.366, 23.521], [7.967, 0.258, 21.51], [0.958, 5.508, 21.511], [9.708, 0.304, 23.468], [9.525, 2.333, 17.792], [9.58, 1.393, 19.742], [7.956, 2.787, 21.708], [2.716, 6.577, 19.89], [6.044, 9.459, 19.143], [4.916, 3.23, 18.171], [0.955, 8.036, 21.71], [6.452, 6.795, 19.766], [4.336, 5.082, 19.505], [2.704, 6.926, 21.995], [6.204, 6.925, 21.996], [0.956, 9.511, 23.096], [9.509, 2.048, 15.803], [2.321, 8.393, 15.674], [2.615, 4.118, 19.372], [4.461, 0.262, 21.51], [9.708, 3.114, 23.517], [7.956, 9.51, 23.095], [6.204, 3.115, 23.519], [0.959, 2.786, 21.706], [0.958, 4.26, 23.095], [6.174, 7.811, 17.81], [2.708, 3.114, 23.52], [2.341, 0.754, 14.539], [4.289, 0.07, 19.269], [6.205, 1.677, 21.994], [6.155, 7.407, 15.684], [4.406, 8.56, 17.018], [7.96, 4.26, 23.095], [4.142, 7.723, 15.048], [6.23, 1.545, 19.752], [6.523, 2.832, 14.173], [9.708, 1.673, 21.994], [4.457, 5.511, 21.509], [2.792, 1.401, 19.873], [7.852, 8.953, 17.338], [3.422, 1.372, 9.999], [9.827, 7.82, 17.612], [3.89, 5.777, 15.524], [9.624, 9.778, 12.86], [-0.068, 9.652, 15.635], [4.532, 6.364, 18.075], [8.442, 0.08, 15.729], [3.057, 9.129, 19.546], [9.507, 6.999, 15.488], [3.019, 4.454, 13.485], [2.452, 7.055, 13.535], [7.741, 6.247, 17.522], [2.667, 2.578, 17.863], [0.702, 2.805, 14.311], [0.902, 10.446, 19.428], [3.431, 0.539, 17.47], [6.073, 10.292, 12.315], [0.436, 7.957, 14.069]]}, "run_times": ["melt and quench of 2 cells with the learned potential PET-MAD, 64 runs (163 atoms): 2,223 to 6,086 s each on 4 vCPUs (AMD EPYC, Intel Xeon).", "r²SCAN relaxation, 128 runs (163 atoms): 107 to 1,267 s each on 16 vCPUs (AMD EPYC, Intel Xeon).", "HSE06 single point, 4 runs (163 atoms): 440 to 743 s each on 16 vCPUs (AMD EPYC)."]}